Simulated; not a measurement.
{"formula": "Co2ZnC", "space_group": "R-3m", "property": "optical response and colour of a metal", "method": {"name": "r²SCAN", "program": "dft", "known_error": "In our tests on 21 metals, its reflectance near 633 nm missed the measured one by 4 percentage points in the median, but by 19 to 28 in copper, TiN and AuAl₂, and in an earlier test by 38 in VN."}, "notes": ["The spectrum is that of independent particles, without local fields or spin–orbit coupling. The free electrons' damping isn't calculated, but taken as 0.1 eV. The transitions between bands are smeared by 0.1 eV, and their lifetimes, which would smooth peaks and dips, are left out.", "A reflectance is a flat surface's at normal incidence, and the colour is that of its mirror reflection in daylight. They and ε are means over polarisations. The film is free-standing and has that mean ε, and the sunlight is AM1.5G. The sphere is far smaller than the wavelength, and a value for a range is a mean over photon energy. The dip is the lowest clear local minimum from 390 to 750 nm, and its place is only rough.", "The lowest plasmon is taken as the first energy at which ε₁ rises through zero with an ε₂ under 2, or under 5 if that zero is sharp. The strongest peak of energy loss can lie far higher. Over 8 eV ε₁ often grazes zero, so the plasmon can be many eV wide, and another zero could have counted. Its energy hasn't been tested against measurement.", "The remaining notes are on the crystal's structure and ground state.", "r²SCAN puts the magnetic metals Cr, Fe and Co too low in energy beside many of their compounds, so one that has been made can seem unstable, most of all where that element is among its competing phases."], "structure": {"cell": {"a": 2.804, "c": 17.908}, "sites": [["Co", "6c", 0, 0, 0.2207], ["Zn", "3a", 0, 0, 0], ["C", "3b", 0, 0, 0.5]], "relaxed_in": "r²SCAN", "starting_structure": "a calculated one from the Alexandria database"}, "values": {"unscreened_plasma_energy_of_free_electrons_eV": 2.82, "least_unscreened_plasma_energy_over_polarisations_eV": 2.11, "polarisation_of_plasmon_and_onset": "across c", "lowest_plasmon_eV": 12.28, "interband_onset_eV": null, "reflectance_percent": {"450 nm": 45, "550 nm": 47, "633 nm": 50, "650 nm": 49}, "permittivity_at_633_nm": {"ε1": 6.5, "ε2": 15}, "dip_in_reflectance": {"wavelength_nm": 410, "reflectance_percent": 42}, "interband_ε2": {"0.5 eV": 15, "0.75 eV": 31, "1 eV": 34, "1.25 eV": 40, "1.5 eV": 20, "2 eV": 14, "3 eV": 14, "5 eV": 15}, "colour_CIELAB": {"L*": 75, "a*": 0, "b*": 2, "C*": 2}, "sunlight_absorbed_by_an_opaque_piece_percent": 49, "daylight_through_a_10_nm_film_percent": 26, "width_of_hyperbolic_range_eV": 0.0, "absorption_of_a_small_sphere_in_water_um2_per_um3": {"400 to 700 nm": 12, "700 to 1350 nm": 4.6}, "mean_interband_ε2_from_800_to_2500_nm": 29}, "ground_state": {"method": "r²SCAN", "program": "dft", "energy_above_hull_meV_per_atom": 194, "magnetic_order": "none"}, "notes_on_the_results": {"notes": ["The free electrons' plasma energy is 2.82 eV (3.1 across c and 2.1 along c). The plasmon is given for light polarised across c, where the crystal conducts best. That polarisation's ε₁ first rises through zero at 0.59 eV, but with an ε₂ of 18 that is too damped to count as a plasmon. The lowest zero that is sharp, or has little loss, is the plasmon at 12.28 eV.", "Up to 8 eV, the mean ε₂ of the transitions between bands has local peaks of 39 at 1.2 eV, 18 at 2.4 eV and 15 at 5.0 eV. For light polarised across c, the ε₂ of the transitions between bands is already over 1 at 0.3 eV, the lowest energy that is looked at, so no onset is given. A clear window, in which it stays under 1 just above the plasmon, is looked for only where the plasmon lies under 5 eV.", "At 633 nm, by axis, ε is 14 + 14i across c and −7.7 + 17i along c. Depending on the polarisation, it reflects 44% across c and 61% along c, a contrast of 18 points by the unrounded values.", "Between 0.5 and 5 eV, a small sphere of it in water absorbs with its most prominent peak at 4.56 eV, where its cross-section for each volume is 37 μm² per μm³ and ε is 0.61 + 11i for the polarisation that absorbs most. The sphere's plasmon needs ε₁ near −3.5 and a small ε₂.", "From 1.22 eV to 2.25 eV, ε₁ is negative for one polarisation and positive for another, and that is the widest of several such stretches. But to count as hyperbolic it has to be larger in size than ε₂ in both, and no such range is 0.05 eV wide. Within that stretch it comes nearest at 2.00 eV, where ε is 14 + 15i across c and −6.9 + 15i along c."]}, "run_times": {"this_property": ["r²SCAN single point with independent-particle optics (4 atoms, 1,350 k-points, 51 bands, k·p interpolation between the k-points): 33 s on 4 vCPUs (AMD EPYC)."]}}